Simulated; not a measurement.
{"formula": "Ba4LaZr3O12", "space_group": "Im-3m", "property": "band gap", "method": {"name": "HSE06, without phonons or spin–orbit coupling", "program": "dft", "known_error": "In our tests HSE06 and r²SCAN disagreed on which magnets are half-metals, as on Co₂MnSi and Co₂FeSi, and we have no test of one spin's gap against measurement."}, "notes": ["HSE06 exaggerates a metal's splitting of the spins, and can make a half-metal of one that really has no such gap, or no moments.", "The calculation keeps the crystal's symmetry, so it could miss a gap that needs orbitals or charges to order, or atoms to pair.", "The remaining notes are on the crystal's structure and ground state.", "Without a U, r²SCAN can turn an insulating oxide or halide with moments into a metal.", "r²SCAN can give a metal moments that are too large, or that the real one lacks, and can choose the wrong order."], "caution": "The crystal's structure or ground state is in some doubt; see the notes after the results.", "structure": {"cell": {"a": 8.61}, "sites": [["Ba", "8c", 0.25, 0.25, 0.25], ["La", "2a", 0, 0, 0], ["Zr", "6b", 0, 0.5, 0.5], ["O", "12d", 0.25, 0, 0.5], ["O", "12e", 0.2651, 0, 0]], "relaxed_in": "r²SCAN", "starting_structure": "a calculated one from the Alexandria database"}, "values": {"band_gap_eV": 0.0, "gap_of_one_spin_eV": 5.13, "sizes_of_the_largest_moments_within_atomic_spheres_μB": {"O": 0.13}}, "ground_state": {"method": "r²SCAN", "program": "dft", "energy_above_hull_meV_per_atom": 102, "band_gap_eV": 0.0, "magnetic_order": "ferromagnetic", "kind_of_order_is_decided_in_this_method": false}, "notes_on_the_results": {"notes": ["It is a half-metal in HSE06: the majority spin has a gap of 5.13 eV, with the Fermi level about 0.2 eV above the gap's lower edge.", "In r²SCAN it is a half-metal too.", "The remaining notes are on the crystal's structure and ground state.", "The magnetic order is undecided, since a rougher run with opposed spins, which are slight within the atomic spheres, ended near or below parallel spins and wasn't followed up.", "The ground state's Fermi level lies about 0.2 eV below a gap of about 3.8 eV, with 1 hole between them for every 20 atoms. A functional without exact exchange, or a high symmetry, can spread out a carrier that the real crystal traps."]}, "run_times": {"this_property": ["HSE06 single point with band energies (20 atoms, 4×4×4 k-mesh, bands at 4 k-points, spin-polarised): 52 s on 16 vCPUs (AMD EPYC)."]}}